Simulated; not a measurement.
{"formula": "Rh2HfAl", "space_group": "P4/mmm", "property": "relaxed structure and formation energy", "method": {"name": "r²SCAN", "program": "dft", "known_error": "On alloys and other crystals with few anions or none in our tests, it missed measured formation enthalpies by 0.05 eV per atom and volumes by 1.5% on average. Its competing phases and elements may have used any of our builds. Put on one zero, their energies agreed within 0.13 meV per atom in nine of ten, but about one magnetic run in fifty ended in another state."}, "notes": ["A learned potential took the relaxation's first steps, and DFT finished it. No distortion of lower symmetry was looked for, except any that an order of spins or orbitals brings, so the crystal may be unstable against one.", "The values with spin–orbit coupling rest on a further run, with no atom moved. All the others leave it out.", "The hull is built from a list of measured and predicted phases of these elements, in the same method. Most of those were relaxed by a learned potential and then loosely by DFT, which in a few left the potential's cell as it was.", "In our tests the cohesive energies of 22 transition metals missed by 0.4 eV per atom on average, and a compound carries its elements' errors in proportion.", "The states at the Fermi level are averaged over about 0.1 eV.", "The formation energy is relative to fcc Rh, hcp Hf and fcc Al."], "structure": {"cell": {"a": 3.213, "c": 5.973}, "sites": [["Rh", "2g", 0, 0, 0.2608], ["Hf", "1c", 0.5, 0.5, 0], ["Al", "1d", 0.5, 0.5, 0.5]], "relaxed_in": "r²SCAN", "before_relaxation": {"source": "a calculated one from the Alexandria database", "space_group": "P4/mmm", "cell": {"a": 3.238, "c": 5.993}, "sites": [["Rh", "2g", 0, 0, 0.2603], ["Hf", "1c", 0.5, 0.5, 0], ["Al", "1d", 0.5, 0.5, 0.5]]}}, "values": {"formation_energy_eV_per_atom": -1.015, "energy_above_hull_meV_per_atom": 79, "cohesive_energy_eV_per_atom": 6.22, "band_gap_eV": 0.0, "states_at_fermi_level_per_eV_per_atom": 0.41, "unenhanced_sommerfeld_coefficient_mJ_per_K2_per_mol_of_atoms": 0.96, "density_g_per_cm3": 11.08, "volume_Å3_per_atom": 15.41, "magnetic_order": "none", "formation_energy_with_spin_orbit_eV_per_atom": -1.018, "band_gap_with_spin_orbit_eV": 0.0, "states_at_fermi_level_with_spin_orbit_per_eV_per_atom": 0.4, "dimensions_of_bonding": 3, "is_polar": false, "nearest_neighbours_Å": {"Rh–Al": 2.68, "Rh–Hf": 2.75}, "neighbours": {"Rh": "4 Al at 2.68 Å, 4 Hf at 2.75 Å and 2 Rh at 2.86 and 3.12 Å", "Hf": "8 Rh at 2.75 Å, 2 Al at 2.99 Å and 4 Hf at 3.21 Å", "Al": "8 Rh at 2.68 Å and 2 Hf at 2.99 Å"}, "shortest_distances_of_other_pairs_Å": {"Al–Al": 3.21}, "lowest_mixture_of_other_formulas": [{"formula": "RhAl", "space_group": "Pm-3m", "share_of_atoms": 0.5, "formation_energy_eV_per_atom": -1.167, "structure_is_from": "the Materials Project"}, {"formula": "HfRh", "space_group": "Cmcm", "share_of_atoms": 0.5, "formation_energy_eV_per_atom": -0.946, "structure_is_by_analogy": true}], "energy_above_that_mixture_meV_per_atom": 42}, "notes_on_the_results": {"notes": ["The crystal lies 79 meV per atom above another structure of this formula, one from OQMD in space group I4/mmm. That structure has a formation energy of −1.094 eV per atom and 15.3 Å³ per atom, and is listed with 4 atoms in its primitive cell. On its own mesh of k-points, that structure's gap is zero in r²SCAN.", "No lower state came from starting with parallel spins."]}, "run_times": {"relaxation_and_ground_state": ["The learned potential PET-MAD, first guess at the structure, which DFT may not use (4 atoms): 14 s on 4 vCPUs (AMD EPYC).", "r²SCAN single point, 4 runs (4 atoms): from 6 s to 11 s (both of those: 486 k-points, spin-polarised, light settings) on 4 vCPUs (Intel Xeon), summing to 32 s.", "r²SCAN relaxation (4 atoms, 576 k-points, 6 steps): 15 s on 4 vCPUs (Intel Xeon).", "r²SCAN relaxation (4 atoms, 3,388 k-points, 4 steps): 8 s on 16 vCPUs (AMD EPYC).", "r²SCAN single point with band energies (4 atoms, 720 k-points, bands at 300 k-points): 17 s on 4 vCPUs (Intel Xeon).", "r²SCAN single point with density of states (4 atoms, 2,250 k-points): 20 s on 4 vCPUs (Intel Xeon).", "r²SCAN+SOC single point with density of states (4 atoms, 2,250 k-points): 12 s on 16 vCPUs (Intel Xeon).", "Together these used 12 vCPU-minutes."]}}